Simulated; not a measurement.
{"formula": "CaReO4Cl·2H2O", "space_group": "Cmcm", "property": "dielectric response", "method": {"name": "r²SCAN perturbation theory, at 0 K", "program": "dft", "known_error": "In our tests against measurements, in r²SCAN, electronic permittivities under 5, in transition metals' compounds, were typically 10% off (4 crystals), and static ones under 20 were 4% off (85, mostly measured at room temperature), but no tested crystal was molecular or hydrogen-bonded."}, "notes": ["Harmonic stretches of bonds to H lie several per cent above the real ones.", "Any group that turns in the real crystal, and would add to the static permittivity, is held here in one orientation.", "The indices and the reflectance, at normal incidence, hold well below the gap and above the vibrations, and the polarisability is by Clausius and Mossotti's relation. A single permittivity is a mean over directions, and the single index and the reflectance follow from the mean electronic permittivity. The principal indices are listed lowest first, and the birefringence is their spread.", "Tensors have x along a and y in the plane of a and b, and a Born tensor is that of the atom at its site's listed position, with a row for each direction of the field. An element's sites are numbered in the structure's order.", "The listed frequencies are harmonic, at Γ and transverse, with each degenerate set given once, and a negative one is imaginary. Stability away from Γ wasn't calculated.", "The values leave out spin–orbit coupling.", "The remaining notes are on the crystal's structure and ground state.", "The gap in r²SCAN is typically 20 to 30% too narrow, by our tests."], "caution": "Some of these results are doubtful; see the notes after them.", "values": {"static_permittivity": 6.21, "electronic_permittivity": 2.71, "ionic_permittivity": 3.5, "refractive_index": 1.65, "principal_refractive_indices": [1.621, 1.654, 1.663], "birefringence": 0.042, "reflectance_below_the_gap": 0.06, "electronic_polarisability_Å3_per_formula_unit": 14.4, "static_permittivity_tensor": [[6.37, 0, 0], [0, 5.48, 0], [0, 0, 6.78]], "electronic_permittivity_tensor": [[2.74, 0, 0], [0, 2.63, 0], [0, 0, 2.77]], "born_charges_e": [{"site": "Ca", "mean": 2.95, "tensor": [[3.15, 0, 0], [0, 2.74, 0], [0, 0, 2.96]]}, {"site": "Re", "mean": 3.44, "tensor": [[3.42, 0, 0], [0, 3.17, 0], [0, 0, 3.73]]}, {"site": "O1", "mean": -1.25, "tensor": [[-1.18, 0, 0], [0, -1.33, 0.02], [0, 0.31, -1.25]]}, {"site": "O2", "mean": -1.29, "tensor": [[-0.62, 0, 0], [0, -1.24, -0.83], [0, -1.08, -1.99]]}, {"site": "O3", "mean": -1.25, "tensor": [[-1.96, 0.98, 0], [0.78, -1.12, 0], [0, 0, -0.66]]}, {"site": "H", "mean": 0.58, "tensor": [[0.55, 0.3, -0.29], [0.22, 0.6, -0.18], [-0.32, -0.29, 0.6]]}, {"site": "Cl", "mean": -1.16, "tensor": [[-1.27, 0, 0], [0, -0.93, 0], [0, 0, -1.29]]}], "infrared_active_frequencies_cm-1": [80, 89, 100, 118, 140, 154, 167, 175, 207, 237, 241, 251, 294, 313, 327, 332, 350, 548, 600, 730, 738, 859, 951, 954, 1000, 1038, 1651, 3370, 3387, 3472], "permittivity_that_each_adds": [0.29, 0.09, 0.14, 0.04, 0.0, 0.43, 0.91, 0.51, 0.04, 0.31, 0.1, 0.0, 0.02, 0.03, 0.09, 0.0, 0.04, 0.02, 0.09, 0.0, 0.1, 0.03, 0.08, 0.07, 0.03, 0.0, 0.01, 0.02, 0.02, 0.01], "other_optical_frequencies_cm-1": [-10, 57, 71, 77, 83, 97, 98, 113, 125, 161, 166, 177, 197, 203, 213, 216, 230, 232, 297, 305, 312, 320, 323, 324, 350, 353, 517, 554, 631, 638, 728, 759, 818, 928, 952, 960, 1045, 1631, 1657, 1688, 3374, 3380, 3381, 3383, 3447], "highest_polar_longitudinal_frequency_cm-1": 3498}, "structure": {"cell": {"a": 7.033, "b": 14.19, "c": 6.653}, "sites": [["Ca", "4c", 0, 0.091, 0.25], ["Re", "4c", 0, 0.742, 0.25], ["O", "8e", 0.2024, 0, 0], ["O", "8f", 0, 0.1853, 0.5424], ["O", "8g", 0.1989, 0.6711, 0.25], ["H", "16h", 0.2101, 0.4556, 0.0658], ["Cl", "4c", 0, 0.3848, 0.25]], "relaxed_in": "r²SCAN", "starting_structure": "a measured one from the Crystallography Open Database"}, "ground_state": {"method": "r²SCAN", "program": "dft", "energy_above_hull_meV_per_atom": 0, "magnetic_order": "none"}, "notes_on_the_results": {"notes": ["Of the 3.50 that the ions add to the mean permittivity, 0.91 comes from the vibration at 167 cm⁻¹ (kinetic energy 53% Ca, 23% Cl and 17% O), 0.51 from that at 175 cm⁻¹ (76% Ca, 12% Re and 11% O) and 0.43 from that at 154 cm⁻¹ (49% O, 28% Ca and 10% Cl).", "The lowest optical vibration's kinetic energy is 100% O, and the highest one's 93% H.", "The lowest frequency is too near zero to tell whether the crystal would distort, since for such a vibration a real one under 32 cm⁻¹ can't be told from an imaginary one.", "By site, the lowest vibration's kinetic energy is 50% O2 and 49% O3.", "The structure's symmetry forbids piezoelectricity."]}, "run_times": {"this_property": ["r²SCAN DFPT Γ-point phonons, permittivity and Born charges with their ground state (26 atoms, 36 k-points, further k-points of its own for the field's response): 56 s on 16 vCPUs (Intel Xeon)."]}}